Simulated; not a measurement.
{"property": "binding energies and charge levels of a defect pair", "host": "α-Al₂O₃", "formula": "Al2O3", "space_group": "R-3c", "defect": "F on a site of O next to Zr on a site of Al", "symbol": "F_O–Zr_Al", "method": "The defects' values and the gaps are calculated by DFT, and not measured. The main ones are the hybrid HSE06's, with PBE0's and r²SCAN's beside them where those were obtained. The program is the DFT code, a plane-wave PAW code, at 420 eV, with one mean-value k-point in each supercell. In every functional the cell is held at r²SCAN's lattice, and the host's sites and the distances between them are r²SCAN's. At each charge r²SCAN relaxed many starts in the small cell (sites, bonds made or broken, spins and random moves), and the best of those in the main cell. HSE06 then relaxed the best few at the charges that might be stable, with further starts where a carrier might settle on one atom. PBE0, whose gap is wider, relaxed HSE06's lowest states again. Charged cells have Kumagai and Oba's correction (Phys. Rev. B 89, 195205), by our own code, with the static permittivity. Band edges are the perfect crystal's in the same functional, a hybrid's from a coarse mesh plus r²SCAN's change to a fine one, and they aren't shifted to the measured gap. As a check of the size, r²SCAN's lowest structures were relaxed again in the large cell. There is no spin–orbit coupling, dispersion term or vibrational energy. Each run's spin is collinear and fixed. Open shells with no net spin were tried only on dangling bonds in a covalent crystal, or where some moments had turned over by themselves. Holes on separate anions were mostly tried only with parallel spins, so their net spin is undecided.", "known_error": "Against 60 measured levels of pairs, most of them in Si and none a deep one in an oxide, this method's HSE06 missed by 0.09 eV on average and by at most 0.42, so close levels or spins may be in the wrong order, and 14 of the 60 came out metastable or at or beyond a band's edge. Against 18 measured binding energies HSE06 missed by 0.21 eV on average and by at most 0.74, nearly always binding too strongly. Other functionals' values weren't checked against measurements. Levels in wide-gap oxides and nitrides are probably less sure, since they move with the share of exact exchange. The large cell moved about 95% of r²SCAN's levels and bindings by 0.09 eV or less, though it tends to move a layered host's further. Searching 61 defects again, with three times the random moves, found a lower state in HSE06 for 5 of them, by 0.2 to 0.5 eV, and at 7 of 183 stable charges.", "definitions": "The two parts are nearest neighbours of their kinds of site, and an interstitial lies beside its partner or on an atom beside it. A binding energy is the separate parts' energy less the pair's, so it's positive where they attract. At a fixed charge the parts share it in the cheapest way that their counted states allow, which may leave a hole (h⁺) or an electron (e⁻) to the crystal. At a given Fermi level each has its own stable charge, and electrons come and go at that level. A neutral defect is the lowest of its neutral state and its charged ones with their carriers given to the crystal, at the band's edge or self-trapped. Each charge has the lowest sites, shape and spin that were found for it, so a level may join states on unlike sites. Levels are thermodynamic. Stable charges, structures and unlabelled values are HSE06's. A level at or just beyond an edge is of a localised state, and may lie inside the real gap, above all where HSE06's is too narrow. Another functional's values are for the same charges, from its own valence band, and may lie outside its own gap. They're left out where no such state was obtained in it, or its lowest isn't counted. A state isn't counted if a carrier has over 30% of its weight spread on the far half of the atoms, so shallow, hydrogen-like levels are missing, and such a donor or acceptor shows as charged across the gap. Nor is one in which the host breaks down at an extreme charge, by joining its anions with more holes than the parts bring or by further atoms leaving their sites, though most that have a milder charge's shape do count, as do most pairs with v_O at +2. Such states weren't searched in full. A state's energy is its cell's less the perfect cell's, with its electrons exchanged at the valence band's top and no reservoir for its atoms. Its nearest atoms are in Å from its middle. An atom's moment is the spin in its share of the cell, which can be a neighbour's dangling bond's. A small v is a vacancy.", "notes_with_values_in_HSE06_unless_they_name_another_method": ["Some of these results are doubtful; see the notes after them."], "band_gap_eV": {"HSE06": 8.11, "PBE0": 8.86, "r2SCAN": 7.14}, "binding_energies": {"at_fixed_charge": [{"reaction": "F_O(+1) + Zr_Al(+1) → F_O–Zr_Al(+2)", "binding_eV": {"HSE06": -0.5, "PBE0": -0.51, "r2SCAN": -0.48, "r2SCAN_in_the_large_cell": -0.46}}, {"reaction": "F_O(+1) + Zr_Al(0) → F_O–Zr_Al(+1)", "binding_eV": {"HSE06": 0.19, "PBE0": 0.19, "r2SCAN": 0.23, "r2SCAN_in_the_large_cell": 0.23}}, {"reaction": "F_O(+1) + Zr_Al(-1) → F_O–Zr_Al(0)", "binding_eV": {"HSE06": 1.08, "PBE0": 1.08, "r2SCAN": 1.11, "r2SCAN_in_the_large_cell": 1.12}}, {"reaction": "F_O(-1) + Zr_Al(0) → F_O–Zr_Al(-1)", "binding_eV": {"HSE06": 2.09, "PBE0": 2.08, "r2SCAN": 2.27, "r2SCAN_in_the_large_cell": 2.29}}, {"reaction": "F_O(-1) + Zr_Al(-1) → F_O–Zr_Al(-2)", "binding_eV": {"HSE06": 2.38, "PBE0": 2.4, "r2SCAN": 2.48, "r2SCAN_in_the_large_cell": 2.5}}, {"reaction": "F_O(-1) + Zr_Al(-1) + e⁻ → F_O–Zr_Al(-3)", "binding_eV": {"HSE06": 2.76}}], "by_fermi_level_in_HSE06": [{"fermi_level": "the valence band's top", "reaction": "F_O(+1) + Zr_Al(+1) → F_O–Zr_Al(+2)", "binding_eV": {"HSE06": -0.5}}, {"fermi_level": "mid-gap", "reaction": "F_O(+1) + Zr_Al(+1) → F_O–Zr_Al(+2)", "binding_eV": {"HSE06": -0.5}}, {"fermi_level": "the conduction band's bottom", "reaction": "F_O(-1) + Zr_Al(-1) + e⁻ → F_O–Zr_Al(-3)", "binding_eV": {"HSE06": 2.76}}], "between_neutral_defects_in_HSE06": {"binding_eV": {"HSE06": 1.75}, "with_their_carriers_in_the_crystal": []}, "further_apart_in_r2SCAN": {"charge": 2, "about": "Some pairings beyond nearest neighbours, on the nearest pair's kinds of site, each relaxed once at its spin, with no search. A negative energy means that it's bound more strongly.", "pairings": [{"sites_apart_Å": 3.22, "energy_above_the_nearest_pair_eV": {"r2SCAN": -0.09}}, {"sites_apart_Å": 3.43, "energy_above_the_nearest_pair_eV": {"r2SCAN": -0.09}}, {"sites_apart_Å": 3.56, "energy_above_the_nearest_pair_eV": {"r2SCAN": -0.13}}, {"sites_apart_Å": 3.86, "energy_above_the_nearest_pair_eV": {"r2SCAN": -0.15}}, {"sites_apart_Å": 4.16, "energy_above_the_nearest_pair_eV": {"r2SCAN": -0.2}}, {"sites_apart_Å": 4.33, "energy_above_the_nearest_pair_eV": {"r2SCAN": -0.17}}]}}, "stable_charges_in_HSE06": [2, 1, 0, -1, -2, -3], "charge_transition_levels": [{"transition": "(+2/+1)", "above_valence_band_eV": {"HSE06": 5.44, "PBE0": 5.83, "r2SCAN": 4.7, "r2SCAN_in_the_large_cell": 4.71}, "below_conduction_band_in_HSE06_eV": 2.67}, {"transition": "(+1/0)", "above_valence_band_eV": {"HSE06": 6.49, "PBE0": 6.88, "r2SCAN": 5.68, "r2SCAN_in_the_large_cell": 5.68}, "below_conduction_band_in_HSE06_eV": 1.62}, {"transition": "(0/-1)", "above_valence_band_eV": {"HSE06": 6.66, "PBE0": 7.04, "r2SCAN": 5.84, "r2SCAN_in_the_large_cell": 5.84}, "below_conduction_band_in_HSE06_eV": 1.45}, {"transition": "(-1/-2)", "above_valence_band_eV": {"HSE06": 7.08, "PBE0": 7.46, "r2SCAN": 6.35, "r2SCAN_in_the_large_cell": 6.35}, "below_conduction_band_in_HSE06_eV": 1.03}, {"transition": "(-2/-3)", "above_valence_band_eV": {"HSE06": 7.73, "PBE0": 8.1, "r2SCAN": 6.92, "r2SCAN_in_the_large_cell": 6.91}, "below_conduction_band_in_HSE06_eV": 0.37}], "parts_alone": {"F_O": {"stable_charges_in_HSE06": [1, -1], "charge_transition_levels": [{"transition": "(+1/-1)", "above_valence_band_eV": {"HSE06": 7.52, "PBE0": 7.9, "r2SCAN": 6.78, "r2SCAN_in_the_large_cell": 6.79}, "below_conduction_band_in_HSE06_eV": 0.59}], "levels_of_metastable_charges_between": [{"transition": "(+1/0)", "above_valence_band_eV": {"HSE06": 8.04, "PBE0": 8.44, "r2SCAN": 7.26, "r2SCAN_in_the_large_cell": 7.25}, "below_conduction_band_in_HSE06_eV": 0.06}, {"transition": "(0/-1)", "above_valence_band_eV": {"HSE06": 7.0, "PBE0": 7.37, "r2SCAN": 6.31, "r2SCAN_in_the_large_cell": 6.32}, "below_conduction_band_in_HSE06_eV": 1.11}]}, "Zr_Al": {"stable_charges_in_HSE06": [1, 0, -1], "charge_transition_levels": [{"transition": "(+1/0)", "above_valence_band_eV": {"HSE06": 6.14, "PBE0": 6.52, "r2SCAN": 5.41, "r2SCAN_in_the_large_cell": 5.41}, "below_conduction_band_in_HSE06_eV": 1.97}, {"transition": "(0/-1)", "above_valence_band_eV": {"HSE06": 7.37, "PBE0": 7.77, "r2SCAN": 6.57, "r2SCAN_in_the_large_cell": 6.56}, "below_conduction_band_in_HSE06_eV": 0.73}]}}, "states": [{"method": "HSE06", "charge": 2, "stable_for_fermi_levels_eV": [0.0, 5.44], "net_spin_μB": 0, "structure": "One F lies on a 4-fold site of O, with 3 Al at 1.97 to 2.24 Å and 1 Zr at 2.29 Å. One Zr lies on a 6-fold site of Al, with 5 O at 1.92 to 2.14 Å and 1 F at 2.29 Å. Those two atoms are 2.29 Å apart.", "energy_eV": {"HSE06": -3894.787}, "of_which_Kumagai_Oba_correction_eV": 0.976, "nearest_atoms": ["F -0.41 -0.74 0.77", "Zr 0.41 0.74 -0.77", "O 1.38 2.26 -1.43", "Al -2.14 -0.73 1.71", "O -1.46 0.74 -1.39", "O 1.17 -0.98 -1.40", "Al 0.41 -2.28 -0.14", "O 1.81 0.69 0.82", "O -0.41 1.89 0.82", "Al 0.40 0.76 2.23"], "next_state_found": {"method": "HSE06", "higher_by_eV": {"HSE06": 0.18}, "net_spin_μB": 0, "structure": "One Al lies between the sites, with 6 O at 1.78 to 2.07 Å. One F lies on a 4-fold site of O, with 3 Al at 1.86 to 2.10 Å. One Zr lies on a 6-fold site of Al, with 6 O at 1.91 to 2.27 Å. A 6-fold site of Al is empty, 1.55 Å from the Al, 2.15 Å from the F and 2.61 Å from the Zr."}}, {"method": "HSE06", "charge": 1, "stable_for_fermi_levels_eV": [5.44, 6.49], "net_spin_μB": 1, "structure": "One F lies 0.36 Å from a 4-fold site of O, with 3 Al at 1.79 to 2.33 Å and 1 Zr at 2.12 Å. One Zr lies on a 6-fold site of Al, with 5 O at 1.98 to 2.16 Å and 1 F at 2.12 Å. Those two atoms are 2.12 Å apart. Its largest moments, in μB, are 0.66 on Zr.", "energy_eV": {"HSE06": -3889.346}, "of_which_Kumagai_Oba_correction_eV": 0.314, "nearest_atoms": ["F -0.41 -0.86 0.47", "Zr 0.41 0.86 -0.47", "Al 0.60 -2.11 1.26", "Al -1.96 -0.62 1.68", "O -0.37 2.50 0.31", "O 2.32 0.66 0.33", "O 1.19 2.17 -1.97", "O 1.26 -0.47 -1.93", "O -1.08 0.78 -2.03", "Al -2.02 -0.56 -1.18", "O -0.97 -1.97 2.49", "O -2.62 -1.80 0.28", "O 1.23 -0.71 2.45"], "next_state_found": {"method": "HSE06", "higher_by_eV": {"HSE06": 0.06}, "net_spin_μB": 1, "structure": "One F lies on a 4-fold site of O, with 3 Al at 1.89 to 2.30 Å and 1 Zr at 2.29 Å. One Zr lies on a 6-fold site of Al, with 5 O at 2.00 to 2.18 Å and 1 F at 2.29 Å. Those two atoms are 2.29 Å apart. Its largest moments, in μB, are 0.69 on Zr."}}, {"method": "HSE06", "charge": 0, "stable_for_fermi_levels_eV": [6.49, 6.66], "net_spin_μB": 0, "structure": "One F lies 0.58 Å from a 4-fold site of O, with 2 Al at 1.73 to 1.87 Å, 1 Zr at 2.11 Å and 1 O at 2.25 Å. One Zr lies on a 6-fold site of Al, with 5 O at 2.03 to 2.21 Å, 1 F at 2.11 Å and 1 Al at 2.60 Å. Those two atoms are 2.11 Å apart.", "energy_eV": {"HSE06": -3882.859}, "of_which_Kumagai_Oba_correction_eV": 0, "nearest_atoms": ["F -0.29 -0.75 0.68", "Zr 0.29 0.75 -0.68", "Al 0.61 -2.14 1.17", "Al -1.94 -0.62 1.55", "O -0.38 2.47 0.18", "O 1.27 -0.49 -2.09", "O -1.08 0.88 -2.33", "O 2.25 0.62 0.22", "O 1.16 2.15 -2.15", "O -0.97 -2.00 2.43", "O 1.29 -0.74 2.42", "O -1.16 0.91 2.31", "O -2.58 -1.80 0.18", "Al -1.87 -0.51 -1.36"], "next_state_found": {"method": "HSE06", "higher_by_eV": {"HSE06": 0.02}, "net_spin_μB": 2, "structure": "One Zr lies on a 6-fold site of Al, with 5 O at 2.09 to 2.20 Å and 1 F at 2.16 Å. One F lies 0.46 Å from a 4-fold site of O, with 2 Al at 1.74 to 1.88 Å and 1 Zr at 2.16 Å. Those two atoms are 2.16 Å apart. Its largest moments, in μB, are 1.18 on Zr, 0.16 on F and 0.15 on Al."}}, {"method": "HSE06", "charge": -1, "stable_for_fermi_levels_eV": [6.66, 7.08], "net_spin_μB": 1, "structure": "One Zr lies 0.33 Å from a 6-fold site of Al, with 5 O at 2.06 to 2.37 Å, 1 F at 2.11 Å and 1 Al at 2.67 Å. One F lies between the sites, with 1 Al at 1.72 Å, 1 Zr at 2.11 Å and 2 O at 2.23 to 2.24 Å. A 4-fold site of O is empty, 1.53 Å from the Zr and 1.36 Å from the F. Those two atoms are 2.11 Å apart. Its largest moments, in μB, are 0.57 on Zr.", "energy_eV": {"HSE06": -3876.199}, "of_which_Kumagai_Oba_correction_eV": 0.012, "nearest_atoms": ["Zr 0.25 1.10 -0.21", "F 0.23 -1.01 -0.24", "Al 0.51 -1.56 1.36", "Al -1.85 -0.04 1.70", "O -0.40 2.92 0.50", "Al -2.06 -0.08 -0.88", "O 2.25 1.11 0.51", "O -1.13 1.26 -1.85", "O 1.30 0.07 -1.87", "O 2.28 -1.41 0.56", "O -1.31 -1.58 -1.80", "O -0.33 -3.08 0.52", "Al 0.43 -1.44 -2.53", "O 1.15 2.62 -1.78", "O -2.70 -1.37 0.42", "O 1.36 -2.83 -1.70"], "next_state_found": {"method": "HSE06", "higher_by_eV": {"HSE06": 0.22}, "net_spin_μB": 1, "structure": "One F lies between the sites, with 1 Al at 1.69 Å and 1 Zr at 2.13 Å. One Zr lies on a 6-fold site of Al, with 5 O at 2.09 to 2.22 Å, 1 F at 2.13 Å and 2 Al at 2.59 to 2.66 Å. A 4-fold site of O is empty, 1.16 Å from the F and 1.72 Å from the Zr. Those two atoms are 2.13 Å apart. Its largest moments, in μB, are 0.49 on Zr and 0.16 on Al."}}, {"method": "HSE06", "charge": -2, "stable_for_fermi_levels_eV": [7.08, 7.73], "net_spin_μB": 0, "structure": "One Zr lies 0.40 Å from a 6-fold site of Al, with 5 O at 2.09 to 2.46 Å, 1 F at 2.20 Å and 1 Al at 2.60 Å. One F lies between the sites, with 2 Al at 1.81 to 1.93 Å, 5 O at 2.16 to 2.36 Å and 1 Zr at 2.20 Å. A 4-fold site of O is empty, 1.45 Å from the Zr and 1.66 Å from the F. Those two atoms are 2.20 Å apart.", "energy_eV": {"HSE06": -3869.124}, "of_which_Kumagai_Oba_correction_eV": 0.35, "nearest_atoms": ["Zr 0.20 1.09 -0.11", "F 0.29 -1.08 -0.44", "Al 0.42 -1.30 1.36", "Al -1.82 -0.02 1.77", "Al 0.41 -1.35 -2.35", "Al -2.05 -0.01 -0.82", "O -0.40 2.96 0.59", "O 1.34 0.21 -1.82", "O -1.14 1.35 -1.81", "O 2.25 1.19 0.63", "O -1.39 -1.53 -1.75", "O 2.25 -1.31 0.65", "O -0.36 -2.97 0.61", "O 1.37 -2.80 -1.64", "O 1.14 2.71 -1.70", "O -2.74 -1.31 0.51"], "next_state_found": {"method": "HSE06", "higher_by_eV": {"HSE06": 0.21}, "net_spin_μB": 0, "structure": "One F lies between the sites, with 2 Al at 1.76 to 2.04 Å, 1 Zr at 2.13 Å and 4 O at 2.14 to 2.26 Å. One Zr lies 0.41 Å from a 6-fold site of Al, with 5 O at 2.11 to 2.34 Å, 1 F at 2.13 Å and 2 Al at 2.58 Å. A 4-fold site of O is empty, 1.59 Å from the F and 1.57 Å from the Zr. Those two atoms are 2.13 Å apart."}}, {"method": "HSE06", "charge": -3, "stable_for_fermi_levels_eV": [7.73, 8.11], "net_spin_μB": 1, "structure": "One F lies between the sites, with 2 Al at 1.86 to 1.87 Å, 6 O at 2.15 to 2.40 Å and 1 Zr at 2.30 Å. One Zr lies 0.42 Å from a 6-fold site of Al, with 5 O at 2.14 to 2.39 Å, 1 F at 2.30 Å and 2 Al at 2.54 to 2.74 Å. A 4-fold site of O is empty, 2.92 Å from the F and 1.47 Å from the Zr. Those two atoms are 2.30 Å apart. Its largest moments, in μB, are 0.51 on Zr and 0.10 on Al.", "energy_eV": {"HSE06": -3861.392}, "of_which_Kumagai_Oba_correction_eV": 1.017, "nearest_atoms": ["F 0.52 1.53 0.48", "Zr 0.39 -0.74 0.11", "Al -1.53 -2.14 -1.26", "Al -1.58 0.46 -1.75", "Al 0.71 1.81 2.31", "Al 0.71 1.87 -1.35", "Al -1.75 0.43 0.86", "O 1.89 0.49 -0.81", "O -0.26 0.25 2.03", "O -1.09 2.10 -0.95", "O 1.50 -2.52 -0.64", "O -0.01 -2.28 1.69", "O -0.22 3.34 1.65", "O 2.48 1.96 1.61", "O 2.22 -0.87 1.64", "O 1.52 3.41 -0.63"], "next_state_found": {"method": "HSE06", "higher_by_eV": {"HSE06": 0.59}, "net_spin_μB": 1, "structure": "One F lies between the sites, with 1 Al at 1.72 Å, 1 Zr at 1.98 Å and 3 O at 2.11 to 2.21 Å. One Zr lies 0.43 Å from a 6-fold site of Al, with 1 F at 1.98 Å, 5 O at 2.20 to 2.45 Å and 2 Al at 2.55 to 2.71 Å. A 4-fold site of O is empty, 2.16 Å from the F and 1.42 Å from the Zr. Those two atoms are 1.98 Å apart. Its largest moments, in μB, are 0.51 on Zr."}}, {"method": "HSE06", "charge": -4, "stable_for_fermi_levels_eV": null, "net_spin_μB": 0, "structure": "One F lies between the sites, with 2 Al at 1.86 to 1.87 Å, 6 O at 2.16 to 2.40 Å and 1 Zr at 2.29 Å. One Zr lies 0.42 Å from a 6-fold site of Al, with 5 O at 2.18 to 2.39 Å, 1 F at 2.29 Å and 2 Al at 2.51 to 2.56 Å. A 4-fold site of O is empty, 2.92 Å from the F and 1.48 Å from the Zr. Those two atoms are 2.29 Å apart. Of the host's other atoms, these have drawn apart: O–Al from 1.97 to 2.64 Å.", "energy_eV": {"HSE06": -3853.225}, "of_which_Kumagai_Oba_correction_eV": 1.961}, {"method": "HSE06", "charge": -5, "stable_for_fermi_levels_eV": null, "net_spin_μB": 1, "structure": "One Zr lies 0.40 Å from a 6-fold site of Al, with 1 F at 2.17 Å, 5 O at 2.21 to 2.47 Å and 5 Al at 2.51 to 2.86 Å. One F lies between the sites, with 1 Al at 1.74 Å, 1 Zr at 2.17 Å and 4 O at 2.20 to 2.25 Å. A 4-fold site of O is empty, 1.57 Å from the Zr and 3.55 Å from the F. Those two atoms are 2.17 Å apart. Of the host's other atoms, these have drawn together: Al–Al from 3.22 to 2.56 Å and Al–Al from 3.85 to 2.53 Å. Of the host's other atoms, these have drawn apart: Al–O from 1.97 to 2.91 Å, Al–O from 1.97 to 2.94 Å, Al–O from 1.97 to 2.89 Å, Al–O from 1.86 to 2.56 Å and Al–O from 1.97 to 2.88 Å. Its largest moments, in μB, are 0.53 on Zr and 0.11 on Al.", "energy_eV": {"HSE06": -3844.181}, "of_which_Kumagai_Oba_correction_eV": 3.226}], "search": {"charges_tried": [-6, -5, -4, -3, -2, -1, 0, 1, 2], "r2SCAN_relaxations_in_the_small_cell": 600, "r2SCAN_relaxations_in_the_main_cell": 57, "HSE06_relaxations": 26}, "host_crystal": {"lattice": "relaxed in r²SCAN", "primitive_cell_Å": ["-4.7587 0.0000 0.0000", "2.3794 -4.1212 0.0000", "-2.3794 1.3737 4.3315"], "atoms_Å": ["Al -4.7587 0.0000 1.9243", "Al 0.0000 -2.7474 2.4072", "Al -2.3794 -1.3737 0.2415", "Al -2.3794 -1.3737 4.0901", "O -3.3008 0.0000 3.2487", "O -1.4579 -2.7474 1.0829", "O -3.1083 -2.8586 3.2487", "O -1.6504 0.1112 1.0829", "O -0.7289 -1.2626 3.2487", "O -4.0298 -1.4849 1.0829"], "static_permittivity_in_r2SCAN_xx_yy_zz": [9.3, 9.3, 11.3], "supercells": {"small": {"atoms": 80, "nearest_image_Å": 9.5}, "main": {"atoms": 190, "nearest_image_Å": 12.7, "matrix": [[-2, -3, -1], [0, 2, -1], [3, 0, -1]], "k_point": [0.23, -0.23, -0.25]}, "large": {"atoms": 380, "nearest_image_Å": 16.1}}}, "notes_on_the_results": {"notes_with_values_in_HSE06_unless_they_name_another_method": ["F_O–Zr_Al(0) has another spin within 0.1 eV, so its spin is undecided.", "F_O–Zr_Al(-3) has more electrons than such parts usually hold, near the conduction band, so some may be the host's own.", "Zr_Al(-3) has a state in which atoms of the host have left their sites to take the further electrons, which isn't counted. It would lie under the more positive charges for a Fermi level above 8.06 eV.", "Zr_Al(-2) has a state in which atoms of the host have left their sites to take the further electrons, which isn't counted. It would lie under the more positive charges for a Fermi level above 8.03 eV."]}, "run_times": ["search of many r²SCAN relaxations, four at a time, in the small cell, 13 runs (80 atoms): 520 to 2,015 s each on 16 vCPUs (AMD EPYC, Intel Xeon).", "r²SCAN relaxation, in the main cell, 64 runs: 32 to 314 s each on 8 vCPUs (AMD EPYC, Intel Xeon).", "HSE06 band edges, in the primitive cell (10 atoms): 9 s on 32 vCPUs (AMD EPYC).", "r²SCAN band edges, in the primitive cell, 2 runs (10 atoms): 8 to 29 s each on 32 vCPUs (AMD EPYC).", "HSE06 relaxation, in the main cell, 27 runs: 5 to 20 s each on one H100.", "r²SCAN relaxation, in the large cell: 32 s on 32 vCPUs (AMD EPYC).", "r²SCAN relaxation, in the large cell, 7 runs: 6 to 9 s each on one H100.", "PBE0 relaxation, in the main cell, 8 runs: 5 to 10 s each on one H100.", "PBE0 band edges, in the primitive cell (10 atoms): 10 s on 32 vCPUs (AMD EPYC)."]}